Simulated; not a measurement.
{"formula": "SnGe7Te8", "space_group": "R3m", "property": "lattice thermal conductivity", "of": {"temperature_K": 600}, "method": {"name": "the phonons' Boltzmann equation with three-phonon, four-phonon and isotope scattering, and wave-like tunnelling between branches, on forces from r²SCAN+rVV10", "program": "The DFT code, phono3py 4.13 and FourPhonon 1.3, with our own scripts for the force constants", "known_error": "In our tests near 300 K, some in PBEsol, crystals that were too anharmonic for this method or had imaginary modes came out at 0.3 to 4 times the measured value."}, "notes": ["Those differ slightly, which adds to the error of any difference between the runs, and can by itself fail a check.", "The conductivity is the ordered model's. Scattering by disorder is left out, so the disordered alloy's may be several times lower, above all where it mixes unlike masses.", "Wavevectors q are in the reciprocal axes of the conventional cell.", "The values leave out spin–orbit coupling.", "The remaining notes are on the crystal's structure and ground state.", "The ground state's two gaps alone don't show whether spin–orbit coupling has inverted the bands."], "caution": "Some of these results are doubtful; see the notes after them.", "structure": {"cell": {"a": 8.415, "c": 21.837}, "sites": [["Sn", "3a", 0, 0, 0], ["Ge", "3a", 0, 0, 0.4979], ["Ge", "9b", 0.1672, 0.8328, 0.3267], ["Ge", "9b", 0.1662, 0.8338, 0.8279], ["Te", "3a", 0, 0, 0.2611], ["Te", "3a", 0, 0, 0.7614], ["Te", "9b", 0.1619, 0.8381, 0.5923], ["Te", "9b", 0.1685, 0.8315, 0.0964]], "relaxed_in": "r²SCAN+rVV10", "starting_structure": "an ordered model of a disordered alloy, made by putting other elements into a structure from the Materials Project or the Crystallography Open Database and relaxing it with the learned potential PET-OMat"}, "values": {"conductivity_W_per_m_K": null}, "ground_state": {"method": "r²SCAN+rVV10", "program": "dft", "energy_above_hull_meV_per_atom": 30, "magnetic_order": "none"}, "notes_on_the_results": {"notes": ["The conductivity isn't settled, since in displacements as large as thermal motion's at 600 K the cubic forces are 31.9% of the harmonic ones, and we trust force constants of the lattice at rest only up to 30%. Its phonons' widths are on average 4.6% of their frequencies. The fitted force constants give no imaginary phonon.", "The solution itself came to 1.21 W/(m K), as a mean over directions. That and the figures below may be far off, and count as no values. In our tests, crystals that were too anharmonic mostly came out at 0.4 to 0.9 times their measured conductivities, but CuI at 4 times. The force constants were fitted to the forces in 86 randomly displaced supercells, with Born charges found by perturbation theory with r²SCAN.", "By direction, the solution came to 1.37 W/(m K) in the plane of a and b, and 0.90 along c.", "The heat capacity is 1.48 MJ/(m³ K). In displacements as large as classical thermal motion's, the cubic forces are 32% of the harmonic ones. The strongest bonds set that figure, which says little of a loosely held atom. Over all the modes, most of which carry little heat, the phonons' widths are on average 4.6% of their frequencies, and would be 2.7% without four-phonon scattering. Four-phonon collisions make 20% of the scattering of those that carry the heat.", "Half of the heat is carried by phonons below 43 cm⁻¹, and nine tenths below 107, in a spectrum that reaches 179. Half is carried by free paths of over 8.1 nm, in modes that hold 2.2% of the heat capacity. Half is carried by phonons that are faster than 1.7 km/s, and half by those that live longer than 4.0 ps. These medians follow whichever modes still carry the heat, so more scattering can raise them.", "By frequency, in steps of 20 cm⁻¹ from zero, the shares of the heat are 12, 35, 29, 9, 5, 3 and 2%, with 5% above 140. By branch, counted from the lowest at each wavevector, the first 6 carry 22, 18, 22, 4, 3 and 3%, and the other 42 together 28%.", "These are the 8 modes with the largest shares of the heat on this mesh of 441 wavevectors, each with its number of equivalent wavevectors, its frequency, speed and lifetime, and their joint share: branch 3 at q = (1/7, 0, 0), ×6, 25 cm⁻¹, 4.0 km/s, 11 ps, 4.8%; branch 3 at q = (1/7, 0, 1/3), ×6, 27 cm⁻¹, 3.1 km/s, 13 ps, 2.9%; branch 1 at q = (1/7, 0, 0), ×6, 15 cm⁻¹, 2.4 km/s, 14 ps, 2.2%; branch 2 at q = (1/7, 0, 0), ×6, 15 cm⁻¹, 2.5 km/s, 12 ps, 2.0%; branch 3 at q = (0, 1/7, 1/3), ×6, 34 cm⁻¹, 3.9 km/s, 5.2 ps, 1.7%; branch 2 at q = (1/7, 1/7, 1/3), ×12, 28 cm⁻¹, 2.9 km/s, 5.3 ps, 1.6%; branch 1 at q = (1/7, 0, 1/3), ×6, 17 cm⁻¹, 2.7 km/s, 10 ps, 1.6%; branch 3 at q = (1/7, 1/7, 1/3), ×12, 46 cm⁻¹, 3.4 km/s, 4.0 ps, 1.6%. The modes nearest Γ also stand for the longer waves that the mesh misses, so their shares, and those of the lowest frequencies, depend on the mesh. The four-phonon rates are sampled at random, so the lifetime and share of a mode that is scattered mostly that way can be far off.", "It would be 23% higher without four-phonon scattering, the same with one isotope of each element, and the same by relaxation times, which treat every collision as resisting the flow. Tunnelling between modes gives 27% of it, or 0.33 W/(m K), which is left out of the shares of the heat above. Tunnelling isn't calculated again for any figure in grains, with one isotope or without four-phonon scattering. Our own correction for the longest sound waves, which phono3py's mesh samples poorly, gives 7% of the conductivity. In grains of 100 nm, whose walls scatter every phonon, it is 1.11 W/(m K), or 92% as much.", "At 600 K its phonons are strongly damped. Heat then also shifts their frequencies, which is left out, and can change the value by a third or more. This cell is nearly made up of copies of a smaller one, whose branches it folds together, so tunnelling's share isn't settled. In our test, on structures that a learned potential relaxed and with its forces, practically pure MgO, Si and AlN in cells of 16 to 64 atoms got 11 to 25% less conductivity than in their own cells, and up to 22% of it counted as tunnelling, against under 1%.", "A separate calculation of its harmonic spectrum, by frozen waves, found no imaginary mode at its own wavevectors.", "The remaining notes are on the crystal's structure and ground state.", "In r²SCAN+rVV10, a gap as narrow as this crystal's is often half the real one, or less."]}, "run_times": {"this_property": ["Drawing of randomly displaced supercells: 2 s on 4 vCPUs (Intel Xeon).", "r²SCAN+rVV10 single point, 90 runs: from 19 s (48 atoms, 12 k-points) to 90 s (80 atoms, 16 k-points) on 16 vCPUs (AMD EPYC), summing to 72 min.", "r²SCAN DFPT permittivity and Born charges with their ground state (16 atoms, 108 k-points, 384-point k-mesh for the field's response in a reduced basis): 8.8 min on 16 vCPUs (AMD EPYC).", "r²SCAN DFPT permittivity and Born charges with their ground state (16 atoms, 7×7×7 k-mesh, 7×7×7 k-mesh for the density and further k-points of its own for the field's response): 6.8 min on 16 vCPUs (AMD EPYC).", "phono3py and FourPhonon, phonon Boltzmann transport with three-phonon scattering and randomly sampled four-phonon processes, after a fit of force constants to given forces (16 atoms, 441 three-phonon q-points): 3.1 min on 16 vCPUs (AMD EPYC).", "Together these used 24 vCPU-hours."]}}